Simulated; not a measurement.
{"formula": "Mg3ZnO4", "space_group": "Cm", "property": "point defect", "of": {"defect": "Li on Mg's site", "site": ["Mg", "2a", 0.2488, 0, 0.915]}, "method": {"name": "r²SCAN supercell at one k-point, searched from several starting structures in PBEsol, relaxed in VASP, given its energies by single points in our DFT code, corrected for its size, and set against HSE06's band edges", "program": "VASP 6.6.1 for the supercells' structures, with our DFT code for their energies, our DFT code for the band edges and the permittivity, and pydefect 0.10.1 for the correction", "known_error": "Twenty-four acceptors' levels were 0.26 eV from measured ones on average, and mostly too deep, and localised holes were up to 0.8 eV too deep; formation energies were 0.5 eV off for Schottky and Frenkel pairs, nearly all in halides, and a like calculation of neutral oxygen vacancies was 0.8 eV off. All those tests but the oxygen vacancies' had VASP's energies for the supercells, and not our DFT code's. The cells weren't relaxed again in our DFT code, which would usually change the energies only slightly. A capture's relaxation and emission peak are more sensitive to that."}, "notes": ["The remaining notes are on the crystal's structure and ground state.", "The gap in r²SCAN is typically 20 to 30% too narrow, by our tests."], "caution": "Some of these results are doubtful; see the notes after them.", "structure": {"cell": {"a": 11.656, "b": 3.274, "c": 5.655, "beta": 119}, "sites": [["Mg", "2a", 0, 0, 0], ["Mg", "2a", 0.2488, 0, 0.915], ["Mg", "2a", 0.498, 0, 0.5028], ["Zn", "2a", 0.7461, 0, 0.4172], ["O", "2a", 0.0554, 0, 0.723], ["O", "2a", 0.3032, 0, 0.3046], ["O", "2a", 0.5503, 0, 0.2197], ["O", "2a", 0.8053, 0, 0.8086]], "relaxed_in": "r²SCAN", "starting_structure": "an ordered model of a disordered alloy, made by putting other elements into a structure from the Materials Project or the Crystallography Open Database and relaxing it with the learned potential PET-OMat"}, "values": {"host_band_gap_eV": 4.32, "stable_charges": [0, -1], "further_charges_may_be_stable": true, "transition_levels": [{"charges": "0/-1", "above_valence_band_eV": 1.52, "below_conduction_band_eV": 2.8, "kind": "hole localised at the defect"}], "formation_energy_with_fermi_level_at_valence_band_top_eV": {"0": 1.25, "-1": 2.77}, "formation_energy_with_fermi_level_in_mid_gap_eV": 0.61, "growth_for_these_energies": {"favours_the_defect": "most", "chemical_potentials_from_elements_at_0_K_eV": {"Li": -2.47, "Mg": -4.85}, "in_equilibrium_with": ["the phases into which the crystal would decompose, in its place", "O₂ gas at 1000 K and 1 bar", "solid MgO from the Materials Project", "solid Li₁₀Zn₄O₉ from the Materials Project"]}, "unpaired_electrons": {"0": 1, "-1": 0}, "capture_of_a_carrier": {"charge_before": 0, "captures": "electron", "zero_phonon_line_eV": 2.8, "relaxation_energy_eV": 1.09, "mean_phonon_energy_meV": 59, "huang_rhys_factor": 18.5, "classical_barrier_to_nonradiative_capture_eV": 0.67, "emission_peak_if_radiative_eV": 1.71, "emission_width_at_300_K_eV": 0.66}}, "ground_state": {"method": "r²SCAN", "program": "our DFT code", "energy_above_hull_meV_per_atom": 82, "magnetic_order": "none"}, "notes_on_the_results": {"notes": ["Charges from +1 to −1 were calculated, in a supercell of 72 atoms whose images lie 9.8 Å apart. There, at one mean-value k-point, away from Γ, VASP relaxed eleven defect structures with PBEsol, and then, with r²SCAN, the best at each charge that the defect held. A relaxation stops, often at its first step in the second functional, once it is predicted to gain under 4 meV more in the first or 8 meV in the second, and that gain is counted. One that runs out of steps may have up to 50 meV left. The size correction (after Kumagai and Oba) uses a static permittivity of 5.9 to 7.2 by axis. Of three sites it is on the one that is lowest at a charge of −1, by 0.02 and 0.02 eV in PBEsol. Its other charges were started only there, and on another site its levels may differ.", "Aligned by the mean electrostatic potential, HSE06's valence-band top lies 0.88 eV below r²SCAN's, and its conduction-band bottom 0.25 eV above r²SCAN's, whose gap is 3.20 eV with the supercell's settings. Unless it is said below, a deep level stays put while those edges move, so its depth changes by that edge's shift.", "The formation energies and levels are from single points in our DFT code with r²SCAN, at the same k-point, on the structures that VASP relaxed: the perfect cell's and the defect's at charges of +1, 0 and −1, and also as the trapped hole distorts it. The elements' energies are our DFT code's too, as the chemical potentials are. The structures, the spins, the orbitals that decide which states count and the relaxation that follows a capture are VASP's. So are r²SCAN's own gap and band edges above, and the energy by which the perfect crystal traps a carrier, which therefore compares only roughly with the energies here.", "At the level (0/−1) the hole is localised on a single O (one with 1 Li and 3 Mg neighbours). Its energy is taken from the orbital that it empties, in the distorted cell with that orbital filled, since r²SCAN would spread it out, and moves with the valence-band top from r²SCAN to HSE06. It isn't known whether the defect can turn positive, since no starting structure put a second hole into the first one's distortion.", "At a charge of −1, it has 4 O at 1.98 to 2.01 Å, where Mg had 4 O at 1.97 Å. At a charge of 0 the defect has the localised hole. 81% of its orbital is on one O. The O's 3 bonds to Mg, of 1.93 Å, lengthen by 0.08 Å, and its bond to Li, of 1.98 Å, lengthens by 0.38 Å.", "These energies put the crystal 82 meV per atom above its competing phases of other formulas, so it is taken as level with them, which narrows the chemical potentials' range or fixes them.", "At a charge of 0 the defect can capture an electron from the conduction-band bottom, which frees 2.80 eV. The atoms then move, by 1.8 amu^½ Å in mass-weighted distance, and give 1.09 eV to phonons, so the emission peaks at 1.71 eV. Of that relaxation, 0.34 eV is the correction for the cell's size, mostly for the ions' polarisation beyond it. The motion and its forces are only those within the cell. By the forces that set off that motion, the phonons' mean energy is 59 meV, and so the Huang–Rhys factor is 19. That makes the band 0.60 eV wide at half its height in the cold, and 0.66 eV at 300 K. The two states' parabolas cross 0.67 eV up, which is the classical barrier to capture without light. Any error in HSE06's gap passes into these energies. Stiff modes rule the phonons' mean energy, so the Huang–Rhys factor is a lower bound. In our tests in GaN, this method's emission peaks were 0.15 to 0.9 eV too low.", "By this method a hole also traps itself in the perfect crystal, by 0.32 eV, so no more than the rest of its depth binds it to the defect.", "With the Fermi level at the valence-band top, the formation energy is 2.27 eV at a charge of +1. By these runs that charge is never stable, and in a larger cell the defect may not keep it.", "O₂ is taken as no richer than at 1000 K and 1 bar, and all else is at 0 K. With the Fermi level less than 1.55 eV below the conduction-band bottom its energy is below zero, so it would form until it had pushed the Fermi level back. No growth is in equilibrium with so unstable a crystal. Its own atoms' chemical potentials are on average 0.08 eV higher than those that are used, and one element's may be several times that, which would shift the formation energies, but not the levels.", "Only the nearest neighbours are listed, so longer bonds may be left out. HSE06 often makes so wide a gap too narrow, by a few tenths of an eV or, in the widest, by over 2 eV, so levels may lie further from one edge or both than is given, and one just inside the true gap may be missed. The edges' error also passes into the formation energies of charged states, and of those with a shallow or localised carrier.", "The remaining notes are on the crystal's structure and ground state.", "Another structure of this formula, one from the Materials Project in space group Pm-3m, lies 60 meV per atom below the crystal."]}, "run_times": {"this_property": ["Our DFT code, r²SCAN single point, 6 runs: from 5 s (8 atoms, 96 k-points) to 87 s (72 atoms, 1 k-point, spin-polarised) on 4 vCPUs, summing to 4.2 min.", "Our DFT code, HSE06 single point (8 atoms, 48 k-points): 14 s on 16 vCPUs (AMD EPYC).", "Our DFT code, r²SCAN single point with band energies, 2 runs (8 atoms, 225 k-points): 7 s (bands at 4 k-points) and 26 s (bands at 19 k-points) on 4 vCPUs.", "Our DFT code, r²SCAN DFPT Γ-point phonons, permittivity and Born charges with their ground state (8 atoms, 96 k-points, further k-points of its own for the field's response): 18 s on 16 vCPUs (Intel Xeon).", "pydefect, finite-size charge corrections, 17 runs: 2 to 4 s each on 4 vCPUs, summing to 40 s.", "Its runs, timed or not, include those on the perfect crystal, and any on an element, but not those behind its hull of competing phases."]}}